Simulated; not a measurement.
{"formula": "Sr8Bi4OF2", "space_group": "I4/mmm", "property": "phonon spectrum", "method": {"name": "harmonic phonons by finite displacements in r²SCAN+rVV10", "program": "Our DFT code for the forces and phonopy 4.13 for the interpolation, with our own scripts for the force constants and sums", "known_error": "In our tests of r²SCAN, 11 of 136 crystals with a measured structure had an imaginary mode, and in 7 crystals whose lowest mode was at 20i to 73i cm⁻¹, VASP's lay within 9 cm⁻¹ of it."}, "notes": ["The force constants are from frozen waves at 4 distinct wavevectors, on a superlattice that is at least 9 Å across.", "The LO–TO splitting is from Born charges and ε∞ found by perturbation theory in our DFT code with r²SCAN.", "The optical frequencies at Γ are without the shift of the longitudinal modes.", "The zone's boundary is listed only where a wave doubles the cell.", "The dispersion's lines are in the reciprocal axes of the conventional cell, and run from Γ up to the wave that doubles the primitive cell. A point with * is interpolated, which is least sure for the lowest branches, and can make a real mode imaginary. At ζ = 0 the longitudinal modes have their shift for that direction. On a superlattice under 10 Å across, a low mode with * can be off by half or more, as one was in our test of HfVGe.", "A negative frequency is an imaginary one.", "Wavevectors q are in the reciprocal axes of the conventional cell.", "The vibrations are calculated without spin–orbit coupling, which can shift them with such heavy atoms.", "The remaining notes are on the crystal's structure and ground state.", "Without spin–orbit coupling, the gap in r²SCAN+rVV10 of a compound of Pb, Bi or Po can be far wider than the real one, as it is in PbTe and Bi₂Te₃.", "With spin–orbit coupling a gap in r²SCAN+rVV10 is usually too narrow, so it needn't be nearer the real one than the gap without."], "caution": "Some of these results are doubtful; see the notes after them.", "values": {"has_imaginary_modes": true, "most_imaginary_frequency_cm-1": -67, "most_imaginary_at": "q = (1/2, 0, 1/2)", "highest_frequency_cm-1": 401, "optical_frequencies_at_gamma_cm-1": [-36, 28, 28, 38, 38, 55, 55, 63, 67, 67, 76, 76, 85, 85, 85, 85, 85, 92, 92, 93, 96, 96, 99, 99, 103, 107, 112, 142, 149, 149, 159, 159, 162, 190, 190, 193, 193, 220, 268, 302, 303, 303], "highest_longitudinal_frequency_at_gamma_cm-1": 325, "frequencies_at_zone_boundary_cm-1": {"q = (1/2, 0, 1/2)": [-67, 56, 58, 60, 60, 61, 63, 64, 67, 68, 71, 74, 75, 75, 77, 79, 80, 83, 83, 88, 93, 98, 102, 110, 110, 117, 117, 124, 126, 128, 135, 137, 140, 153, 154, 167, 182, 192, 192, 218, 218, 271, 271, 310, 401], "q = (1/2, 1/2, 0)": [-20, 54, 54, 55, 55, 64, 67, 67, 67, 68, 69, 70, 70, 71, 71, 71, 73, 74, 75, 77, 87, 90, 92, 96, 101, 102, 105, 112, 125, 125, 125, 125, 163, 171, 189, 189, 192, 192, 210, 210, 221, 268, 268, 391, 391], "q = (0, 0, 1)": [16, 16, 18, 18, 32, 33, 42, 42, 50, 54, 54, 63, 76, 76, 84, 84, 85, 85, 86, 86, 92, 92, 93, 95, 95, 99, 99, 102, 110, 128, 142, 149, 149, 159, 159, 162, 190, 190, 193, 193, 235, 268, 303, 303, 322]}, "dispersion_cm-1": {"(ζ, 0, 0)": {"ζ = 0": [-36, 0, 0, 0, 28, 28, 38, 38, 55, 55, 63, 67, 67, 76, 76, 85, 85, 85, 85, 90, 91, 93, 95, 96, 99, 99, 103, 107, 110, 112, 142, 149, 149, 159, 162, 162, 190, 190, 193, 210, 220, 268, 302, 303, 325], "ζ = 1/2*": [-67, 56, 57, 60, 61, 61, 63, 64, 67, 68, 71, 74, 75, 75, 78, 79, 80, 81, 85, 88, 92, 100, 102, 107, 112, 117, 117, 124, 126, 128, 135, 137, 140, 153, 154, 167, 182, 192, 192, 218, 218, 271, 271, 310, 401], "ζ = 1": [16, 16, 18, 18, 32, 33, 42, 42, 50, 54, 54, 63, 76, 76, 84, 84, 85, 85, 86, 86, 92, 92, 93, 95, 95, 99, 99, 102, 110, 128, 142, 149, 149, 159, 159, 162, 190, 190, 193, 193, 235, 268, 303, 303, 322]}, "(ζ, ζ, 0)": {"ζ = 0": [-36, 0, 0, 0, 28, 28, 38, 38, 55, 55, 63, 67, 67, 76, 76, 85, 85, 85, 85, 90, 91, 93, 95, 96, 99, 99, 103, 107, 110, 112, 142, 149, 149, 159, 162, 162, 190, 190, 193, 210, 220, 268, 302, 303, 325], "ζ = 5/24*": [-58, 34, 38, 46, 46, 55, 58, 60, 62, 63, 66, 70, 76, 76, 78, 79, 82, 83, 88, 89, 90, 95, 96, 101, 106, 106, 115, 115, 116, 129, 139, 142, 145, 147, 167, 182, 190, 193, 194, 196, 224, 269, 276, 336, 359], "ζ = 1/4*": [-56, 39, 44, 48, 51, 59, 62, 62, 62, 67, 68, 71, 75, 77, 77, 78, 80, 82, 86, 87, 90, 95, 96, 103, 105, 105, 117, 119, 121, 121, 139, 142, 146, 148, 172, 182, 189, 193, 194, 199, 224, 268, 273, 347, 367], "ζ = 1/2": [-20, 54, 54, 55, 55, 64, 67, 67, 67, 68, 69, 70, 70, 71, 71, 71, 73, 74, 75, 77, 87, 90, 92, 96, 101, 102, 105, 112, 125, 125, 125, 125, 163, 171, 189, 189, 192, 192, 210, 210, 221, 268, 268, 391, 391]}, "(0, 0, ζ)": {"ζ = 0": [0, 0, 0, 28, 28, 38, 38, 39, 55, 55, 63, 67, 73, 76, 76, 85, 85, 85, 85, 85, 91, 91, 93, 96, 96, 99, 99, 103, 112, 128, 142, 149, 149, 159, 159, 162, 190, 190, 193, 193, 235, 268, 303, 303, 322], "ζ = 1/2*": [9, 9, 18, 25, 25, 39, 40, 40, 54, 54, 57, 63, 76, 76, 80, 85, 85, 85, 85, 85, 91, 91, 93, 96, 96, 99, 99, 103, 111, 128, 142, 149, 149, 159, 159, 162, 190, 190, 193, 193, 235, 268, 303, 303, 322], "ζ = 1": [16, 16, 18, 18, 32, 33, 42, 42, 50, 54, 54, 63, 76, 76, 84, 84, 85, 85, 86, 86, 92, 92, 93, 95, 95, 99, 99, 102, 110, 128, 142, 149, 149, 159, 159, 162, 190, 190, 193, 193, 235, 268, 303, 303, 322]}}, "density_of_states": {"bin_width_cm-1": 25, "percent_of_modes": [0, 5, 22, 23, 12, 8, 6, 8, 4, 0, 4, 1, 1, 1, 1, 2, 0], "percent_imaginary": 2.2}, "mean_frequency_cm-1": null, "zero_point_energy_meV_per_atom": null, "vibrational_entropy_J_per_K_mol_atoms": null, "isochoric_heat_capacity_J_per_K_mol_atoms": null}, "structure": {"cell": {"a": 4.954, "c": 36.17}, "sites": [["Sr", "4c", 0, 0.5, 0], ["Sr", "4d", 0, 0.5, 0.25], ["Sr", "4e", 0, 0, 0.0823], ["Sr", "4e", 0, 0, 0.34], ["Bi", "4e", 0, 0, 0.1778], ["Bi", "4e", 0, 0, 0.4328], ["O", "2a", 0, 0, 0], ["F", "4e", 0, 0, 0.2711]], "relaxed_in": "r²SCAN+rVV10", "starting_structure": "a calculated one, made by putting other elements into a structure from the Materials Project or the Crystallography Open Database and relaxing it with the learned potential PET-OMat"}, "ground_state": {"method": "r²SCAN+rVV10", "program": "our DFT code", "energy_above_hull_meV_per_atom": 18, "magnetic_order": "none"}, "notes_on_the_results": {"notes": ["There are imaginary modes at 3 of the 4 wavevectors that were calculated. The lowest calculated mode is 67i cm⁻¹ at q = (1/2, 0, 1/2). It has 45% of its kinetic energy on Sr, 41% on O and 14% on Bi, and moves the atoms mostly along c. O moves furthest. So the crystal would distort at 0 K, unless zero-point motion prevents it. Heat can make such a structure stable, which harmonic phonons can't show.", "The sums over the modes don't count as values, since they need every mode to be real. With every imaginary mode, which is 2.2% of all, taken as a real one of the same size, the sums over the zone give a mean frequency of 124 cm⁻¹, a zero-point energy of 23.0 meV per atom, and at 298 K an entropy of 42.3 and a heat capacity of 24.0 J/(K·mol of atoms). The lowest gap in the spectrum runs from 235 to 268 cm⁻¹."]}, "run_times": {"this_property": ["Our DFT code, r²SCAN+rVV10 single point, 48 runs: from 12 s (15 atoms, 200 k-points) to 2.0 min (30 atoms, 100 k-points) on 16 vCPUs, summing to 63 min.", "Our DFT code, r²SCAN DFPT permittivity and Born charges with their ground state (15 atoms, 49 k-points, 200-point k-mesh for the density and further k-points of its own for the field's response): 95 s on 16 vCPUs (AMD EPYC).", "phonopy, phonon spectrum and thermal properties from given force constants (15 atoms): 4 s on 4 vCPUs (AMD EPYC).", "phonopy, phonon density of states from given force constants (15 atoms): 3 s on 4 vCPUs (AMD EPYC).", "phonopy, phonon dispersion from given force constants (15 atoms): 1 s on 4 vCPUs (AMD EPYC).", "Together these used 17 vCPU-hours."]}}